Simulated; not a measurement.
{"series": "cyclo[C(CH)CHCHCHCH]* → CHCHCHCHCCH*, on the clean faces of conductors", "what_changes": "the face", "about": "These values are gathered from the members' own records, and the series may have further members that aren't given here. A pair of members is compared in the methods that have both. The methods disagree on it if two put it in opposite orders, each by more than any stated margin, and it's otherwise too close to tell if one is within that margin. Signs are counted likewise. A percentage is null where the mean size is within the margin. Agreement between methods doesn't show that they're right.", "quantities": [{"quantity": "the reaction's energy, in eV", "methods_and_checks": ["Plane-wave PAW DFT. rev-vdW-DF2 made the structures and vibrations, from starts that learned potentials proposed, and r²SCAN+rVV10, optB88-vdW and RPBE are single points on those structures. optB88-vdW is close kin to rev-vdW-DF2, so their agreement shows little, and RPBE has no dispersion, so it binds large fragments too weakly. A star marks what is adsorbed. Each fragment is alone in its cell on a clean face, where a film that grows is crowded and rough. Energies are electronic, with no zero-point energy unless they say so. Against 9 binding energies of H, O and small molecules on Ru, Rh and Ir, derived from measurements, the mean absolute error was 0.33 eV (29% of the mean size) in rev-vdW-DF2, 0.49 (43%) in r²SCAN+rVV10, 0.33 (29%) in optB88-vdW and 0.29 (25%) in RPBE. In rev-vdW-DF2, all of them were too strong. RPBE's error is mostly that of NH₃ and two alkanes, which it binds too weakly or not at all. In rev-vdW-DF2, 7 differences between them of over 0.2 eV (0.61 on average) were 25% off, and 100% had the right sign. So rev-vdW-DF2 missed our pass mark (0.2 eV and 25%, with differences under 50% off and 85% right in sign). Trends between faces are barely tested. No measured case had a halogen, a precursor or a large ligand, or was on Mo or a compound."], "members": [{"member": "HfN(100)", "rev-vdW-DF2": 0.79, "r²SCAN+rVV10": 0.78, "optB88-vdW": 0.68, "RPBE": 0.76}, {"member": "Ir(100)", "rev-vdW-DF2": -0.37, "r²SCAN+rVV10": -0.49, "optB88-vdW": -0.37, "RPBE": -0.37}, {"member": "PtSi(011)", "rev-vdW-DF2": 0.41, "r²SCAN+rVV10": 0.27, "optB88-vdW": 0.34, "RPBE": 0.33}], "agreement": {"margin": 0.05, "all methods but RPBE": {"on_each_member's_sign": {"agree": 3, "disagree": 0}, "on_each_pair's_order": {"agree": 3, "disagree": 0}}, "all methods": {"on_each_member's_sign": {"agree": 3, "disagree": 0}, "on_each_pair's_order": {"agree": 3, "disagree": 0}}, "r²SCAN+rVV10 against rev-vdW-DF2": {"on_each_member's_sign": {"agree": 3, "disagree": 0}, "on_each_pair's_order": {"agree": 3, "disagree": 0}, "mean_difference": -0.09, "mean_absolute_difference_as_percent_of_the_mean_size": 17.2, "mean_absolute_difference_in_changes_between_members_as_percent_of_their_mean_size": 11.2}, "optB88-vdW against rev-vdW-DF2": {"on_each_member's_sign": {"agree": 3, "disagree": 0}, "on_each_pair's_order": {"agree": 3, "disagree": 0}, "mean_difference": -0.06, "mean_absolute_difference_as_percent_of_the_mean_size": 11.5, "mean_absolute_difference_in_changes_between_members_as_percent_of_their_mean_size": 9.5}, "RPBE against rev-vdW-DF2": {"on_each_member's_sign": {"agree": 3, "disagree": 0}, "on_each_pair's_order": {"agree": 3, "disagree": 0}, "mean_difference": -0.0367, "mean_absolute_difference_as_percent_of_the_mean_size": 7.0, "mean_absolute_difference_in_changes_between_members_as_percent_of_their_mean_size": 6.9}}}, {"quantity": "the barrier, as the rise from the reactants to the highest of them, the top and the products, in eV", "methods_and_checks": ["Plane-wave PAW DFT. rev-vdW-DF2 made the structures and vibrations, from starts that learned potentials proposed, and r²SCAN+rVV10, optB88-vdW and RPBE are single points on those structures. optB88-vdW is close kin to rev-vdW-DF2, so their agreement shows little, and RPBE has no dispersion, so it binds large fragments too weakly. A star marks what is adsorbed. Each fragment is alone in its cell on a clean face, where a film that grows is crowded and rough. Energies are electronic, with no zero-point energy unless they say so. Against 15 barriers of small molecules on Ru, Rh, Ir and NiAl, derived from measurements (three are those of functionals that match molecular beams, one of them RPBE), the mean absolute error was 0.41 eV (46% of the mean size) in rev-vdW-DF2, 0.50 (55%) in r²SCAN+rVV10, 0.35 (39%) in optB88-vdW and 0.16 (18%) in RPBE. On average rev-vdW-DF2 put the 7 from the gas 0.56 eV (77%) too low, the 5 splittings on the surface 0.29 eV (31%) too low and the 3 recombinations 0.28 eV (22%) too high. In rev-vdW-DF2, 29 differences between them of over 0.2 eV (0.87 on average) were 58% off, and 86% had the right sign. So rev-vdW-DF2 missed our pass mark (0.2 eV and 25%, with differences under 50% off and 85% right in sign). RPBE met it. Trends between faces are barely tested. No measured case had a halogen, a precursor or a large ligand, or was on Mo or a silicide."], "members": [{"member": "HfN(100)", "rev-vdW-DF2": 1.45, "r²SCAN+rVV10": 1.51, "optB88-vdW": 1.42, "RPBE": 1.56}, {"member": "Ir(100)", "rev-vdW-DF2": 0.8, "r²SCAN+rVV10": 0.8, "optB88-vdW": 0.82, "RPBE": 0.81}, {"member": "PtSi(011)", "rev-vdW-DF2": 1.75, "r²SCAN+rVV10": 1.8, "optB88-vdW": 1.66, "RPBE": 1.73}], "agreement": {"margin": 0.05, "all methods but RPBE": {"on_each_member's_sign": {"agree": 3, "disagree": 0}, "on_each_pair's_order": {"agree": 3, "disagree": 0}}, "all methods": {"on_each_member's_sign": {"agree": 3, "disagree": 0}, "on_each_pair's_order": {"agree": 3, "disagree": 0}}, "r²SCAN+rVV10 against rev-vdW-DF2": {"on_each_member's_sign": {"agree": 3, "disagree": 0}, "on_each_pair's_order": {"agree": 3, "disagree": 0}, "mean_difference": 0.0367, "mean_absolute_difference_as_percent_of_the_mean_size": 2.8, "mean_absolute_difference_in_changes_between_members_as_percent_of_their_mean_size": 6.3}, "optB88-vdW against rev-vdW-DF2": {"on_each_member's_sign": {"agree": 3, "disagree": 0}, "on_each_pair's_order": {"agree": 3, "disagree": 0}, "mean_difference": -0.0333, "mean_absolute_difference_as_percent_of_the_mean_size": 3.5, "mean_absolute_difference_in_changes_between_members_as_percent_of_their_mean_size": 11.6}, "RPBE against rev-vdW-DF2": {"on_each_member's_sign": {"agree": 3, "disagree": 0}, "on_each_pair's_order": {"agree": 3, "disagree": 0}, "mean_difference": 0.0333, "mean_absolute_difference_as_percent_of_the_mean_size": 3.5, "mean_absolute_difference_in_changes_between_members_as_percent_of_their_mean_size": 13.7}}}]}